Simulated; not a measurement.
{"formula": "Cs6VP4", "space_group": "P6_3mc", "property": "electric field gradients and quadrupole couplings", "method": {"name": "r²SCAN+rVV10", "program": "dft", "known_error": "In our tests on 74 crystals, none a known magnet or with a U, 83 quadrupole couplings lay typically 10% from the measured ones, but small ones can be far off, and in four salts with nearly degenerate d orbitals Fe's Mössbauer splittings were mostly 1.6 to 3 times too large."}, "notes": ["The gradients are for atoms at rest. Vzz is the tensor's principal value of largest size. A coupling is the size of eQVzz/h, for the isotope's tabulated quadrupole moment Q (Stone, IAEA, INDC(NDS)-0833, 2021). A site's number counts its element's sites in the structure's order.", "The gradients are those of the magnetic state, whose order, uneven filling of the orbitals or slight distortion can give a site a gradient or an asymmetry that the structure's symmetry forbids. Where it makes a site's atoms differ, the largest is given. An NQR line leaves out the hyperfine field of that order, which would split it."], "caution": "The crystal's structure or ground state is in some doubt; see the notes after the results.", "structure": {"cell": {"a": 10.584, "c": 8.681}, "sites": [["Cs", "6c", 0.1439, 0.8561, 0], ["Cs", "6c", 0.4628, 0.5372, 0.3112], ["V", "2b", "1/3", "2/3", 0.7116], ["P", "2b", "1/3", "2/3", 0.9717], ["P", "6c", 0.2151, 0.7849, 0.6283]], "relaxed_in": "r²SCAN+rVV10", "starting_structure": "a guess, made by putting other elements into a known structure and scaling its cell"}, "values": {"sites": {"Cs1": {"Vzz_1e21_V_per_m2": 8.51, "asymmetry": 0.13, "isotope": "133Cs", "quadrupole_coupling_size_MHz": 0.706, "highest_NQR_line_MHz": 0.151}, "Cs2": {"Vzz_1e21_V_per_m2": -15.2, "asymmetry": 0.4, "isotope": "133Cs", "quadrupole_coupling_size_MHz": 1.26, "highest_NQR_line_MHz": 0.266}, "V": {"Vzz_1e21_V_per_m2": 0.1, "asymmetry": 0.0, "Vzz_axis": "along c (towards a neighbouring P)", "isotope": "51V", "quadrupole_coupling_size_MHz": 0.129, "highest_NQR_line_MHz": 0.028}, "P1": {"Vzz_1e21_V_per_m2": -3.69, "asymmetry": 0.0}, "P2": {"Vzz_1e21_V_per_m2": -3.67, "asymmetry": 0.4}}}, "ground_state": {"method": "r²SCAN+rVV10", "program": "dft", "energy_above_hull_meV_per_atom": 15, "magnetic_order": "ferromagnetic", "kind_of_order_is_decided_in_this_method": false}, "notes_on_the_results": {"notes": ["By Löwdin's projections, V's d orbitals hold 3.74 electrons, and dxy + dx²−y² − (dxz + dyz)/2 − dz² is −0.01, with z along the axis of Vzz. These counts move charge from anions to cations, so they compare only between sites with like neighbours, and to about 0.03 electron. A positive imbalance makes Vzz more positive, but uneven p orbitals, which aren't counted, often outweigh it.", "At Cs1, Cs2, P1 and P2, a coarser mesh of k-points may change the gradient by up to a quarter, or by 0.04 × 10²¹ V/m² where it is small.", "The remaining notes are on the crystal's structure and ground state.", "The magnetic order is undecided, since the lowest states are too close to rank with confidence. DFT often gives a metal weak moments that the real one lacks, so this one's may not be real.", "The ground state's Fermi level lies about 0.5 eV below a gap of about 0.4 eV, with 2 holes between them for every 22 atoms."]}, "run_times": {"this_property": ["r²SCAN+rVV10 single point with electric field gradients, 2 runs (22 atoms, spin-polarised): 3.3 min (150 k-points) and 4.9 min (288 k-points) on 16 vCPUs (Intel Xeon).", "r²SCAN+rVV10 single point (22 atoms, 6×6×6 k-mesh, spin-polarised): 6.6 min on 16 vCPUs (Intel Xeon).", "Together these used 3.9 vCPU-hours."]}}